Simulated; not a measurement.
{"formula": "Rb2BiCo3F12", "space_group": "C2/m", "property": "electric field gradients and quadrupole couplings", "method": {"name": "r²SCAN+U (U = 2.3 eV on Co)", "program": "dft", "known_error": "In our tests on 74 crystals, none a known magnet or with a U, 83 quadrupole couplings lay typically 10% from the measured ones, but small ones can be far off, and in four salts with nearly degenerate d orbitals Fe's Mössbauer splittings were mostly 1.6 to 3 times too large."}, "notes": ["The gradients are for atoms at rest. Vzz is the tensor's principal value of largest size. A coupling is the size of eQVzz/h, for the isotope's tabulated quadrupole moment Q (Stone, IAEA, INDC(NDS)-0833, 2021, and for Bi arXiv:2503.19488). A site's number counts its element's sites in the structure's order. The gradients are calculated with harder PAW data than usual, which can change the gradients at elements other than Bi by about a tenth.", "Spin–orbit coupling is left out, which can move the gradients at and beside Bi. In our tests it moved some heavy elements' by next to nothing, and Bi's in Bi₂Se₃ by over half.", "The gradients are those of the magnetic state, whose order, uneven filling of the orbitals or slight distortion can give a site a gradient or an asymmetry that the structure's symmetry forbids. Where it makes a site's atoms differ, the largest is given. An NQR line leaves out the hyperfine field of that order, which would split it.", "The remaining notes are on the crystal's structure and ground state.", "In our tests on five chlorides and bromides, the gap in r²SCAN with a U was up to 1.5 eV too narrow. We have tested no fluoride, whose gap may be several eV too narrow.", "r²SCAN+U can choose the wrong magnetic order, or give one to a crystal that really has none.", "With a U, an order of the d orbitals can distort a crystal far more than it really does."], "caution": "Some of these results are doubtful; see the notes after them.", "structure": {"cell": {"a": 12.751, "b": 7.448, "c": 7.241, "beta": 123.83}, "sites": [["Rb", "4i", 0.3848, 0, 0.6012], ["Bi", "2a", 0, 0, 0], ["Co", "2c", 0, 0, 0.5], ["Co", "4e", 0.25, 0.25, 0], ["F", "4i", 0.1098, 0, 0.3909], ["F", "4i", 0.3062, 0, 0.1075], ["F", "8j", 0.0899, 0.1856, 0.707], ["F", "8j", 0.1393, 0.2328, 0.1227]], "relaxed_in": "r²SCAN+U (U = 2.3 eV on Co)", "starting_structure": "a calculated one from the Alexandria database"}, "values": {"sites": {"Rb": {"Vzz_1e21_V_per_m2": 0.66, "asymmetry": 0.53, "isotope": "87Rb", "quadrupole_coupling_size_MHz": 2.12, "highest_NQR_line_MHz": 1.11}, "Bi": {"Vzz_1e21_V_per_m2": 30.6, "asymmetry": 0.22, "Vzz_axis": "at 76° to its shortest bond (to F)", "isotope": "209Bi", "quadrupole_coupling_size_MHz": 312, "highest_NQR_line_MHz": 51.8}, "Co1": {"Vzz_1e21_V_per_m2": 21.3, "asymmetry": 0.33, "isotope": "59Co", "quadrupole_coupling_size_MHz": 216, "highest_NQR_line_MHz": 45.7}, "Co2": {"Vzz_1e21_V_per_m2": 9.12, "asymmetry": 0.81, "isotope": "59Co", "quadrupole_coupling_size_MHz": 92.6, "highest_NQR_line_MHz": 18.4}, "F1": {"Vzz_1e21_V_per_m2": 5.99, "asymmetry": 0.93}, "F2": {"Vzz_1e21_V_per_m2": 7.18, "asymmetry": 0.47}, "F3": {"Vzz_1e21_V_per_m2": 9.54, "asymmetry": 0.24}, "F4": {"Vzz_1e21_V_per_m2": -5.78, "asymmetry": 0.84}}}, "ground_state": {"method": "r²SCAN+U", "program": "dft", "energy_above_hull_meV_per_atom": 48, "magnetic_order": "ferrimagnetic", "kind_of_order_is_decided_in_this_method": false}, "notes_on_the_results": {"notes": ["By Löwdin's projections, Bi's p orbital along the axis of Vzz holds 0.38 electrons, and the two across it 0.43 each on average. These counts move charge from anions to cations, so they compare only between sites with like neighbours, and to about 0.03 electron. In our tests an imbalance of under 0.2 electron followed the gradient poorly.", "Where the asymmetry is near 1, Vzz's sign and axis say little.", "The remaining notes are on the crystal's structure and ground state.", "The crystal's relaxation began in space group R-3m with 18 atoms in the primitive cell, and didn't keep that symmetry.", "The magnetic order is undecided, since the lowest states are too close to rank with confidence.", "The electrons with a U may settle in several states, and this is the lowest that a search found in this cell."]}, "run_times": {"this_property": ["r²SCAN+U single point with electric field gradients (18 atoms, 5×5×5 k-mesh, spin-polarised, 800 eV cutoff): 80 s on 16 vCPUs (Intel Xeon).", "r²SCAN+U single point (18 atoms, 5×5×5 k-mesh, spin-polarised): 44 s on 16 vCPUs (Intel Xeon).", "Together these used 33 vCPU-minutes."]}}